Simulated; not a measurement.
{"formula": "Ca2W2N5", "space_group": "C2/m", "property": "dilute substitutional solute", "of": {"solute": "Ag"}, "method": {"name": "r²SCAN supercell, relaxed in a fixed cell and corrected for its strain", "program": "dft", "known_error": "In pure non-magnetic metals, plain r²SCAN missed 22 measured heats of solution by 0.13 eV on average and up to 0.5, 32 changes of volume by 0.6 Å³ and up to 3.8, with transition metals' the worst, and 18 bindings with a vacancy by 0.07 eV and up to 0.2, and all three heats at saturation were 0.3 to 0.7 eV too high; no compound was checked."}, "notes": ["One atom of Ag took the place of one of Ca or W or N in a supercell of 54 atoms that repeats every 9.5 Å, and the atoms were relaxed in the fixed cell. Each of five unlike sites was calculated.", "An element's sites are numbered in the order in which the structure lists them.", "The values leave out spin–orbit coupling."], "structure": {"cell": {"a": 12.328, "b": 3.692, "c": 5.834, "beta": 99.97}, "sites": [["Ca", "4i", 0.4243, 0, 0.6902], ["W", "4i", 0.1456, 0, 0.8934], ["N", "2a", 0, 0, 0], ["N", "4i", 0.1132, 0, 0.5854], ["N", "4i", 0.3205, 0, 0.9852]], "relaxed_in": "r²SCAN", "starting_structure": "a calculated one from the Alexandria database"}, "values": {"replaces": "Ca", "heat_of_solution_from_its_element_eV": 0.68, "chemical_potential_of_the_replaced_atom_for_that_heat_from_its_element_eV": -2.83, "heat_of_solution_at_saturation_eV": 0.68, "change_of_volume_Å3_per_solute_atom": -1.1}, "ground_state": {"method": "r²SCAN", "program": "dft", "energy_above_hull_meV_per_atom": 66, "magnetic_order": "none"}, "notes_on_the_results": {"notes": ["Its heat of solution on Ca is 0.68 eV, counted from fcc Ag (space group Fm-3m). By these energies the host lies above a mixture of other phases, and so can't grow in equilibrium. The conditions that those would set stand in for its growth, and of them the one that needs the least of its gas is taken, with a chemical potential, counted from the element at 0 K, of −2.83 eV for Ca, in equilibrium with solid W₂N₃ from the Materials Project, solid Ca₃W₂N₆ (structure by analogy) and solid CaWN₂ from our own calculations. Those conditions are richer in its gas than 1 bar at 1000 K, so that limit isn't kept here. The heat would be 2.68 eV on W, 3.67 eV on N1, 3.86 eV on N2 and 4.90 eV on N3. None of the compounds of Ag that were calculated would form first in that growth, so the heat at saturation is the same. The higher the heat at saturation, the less dissolves. The host lies 66 meV per atom above its competing phases of other formulas, and is taken as level with them for the chemical potentials, which is a convention: setting them by the host and some of those phases could move a heat by many times that much.", "With the Ag on Ca, relaxing moves the nearest atoms: 5 N by 0.02 to 0.14 Å outwards. The Ag ends 1.07 Å off the site, and as nearest neighbours has 4 N at 2.29 to 2.71 Å. By the cell's stress and the host's bulk modulus, each atom of Ag would shrink the crystal by 1.1 Å³, or 7% of a mean atom's volume. The Ag has next to no moment.", "On W the Ag would change the volume by +4.9 Å³, ends 0.64 Å off the site, and has 4 N at 2.07 to 2.46 Å.", "With the Ag on N1, a check fails. Of the 19 atoms over 5.1 Å away, it moves 4 by more than the 0.5 Å that is allowed. The largest such move is N's 0.51 Å, so the supercell may be too small for it, or the crystal unstable. With the Ag on N2, a check fails. Of the 15 atoms over 5.1 Å away, it moves 3 by more than the 0.5 Å that is allowed. The largest such move is Ca's 1.23 Å, so the supercell may be too small for it, or the crystal unstable. With the Ag on N3, a check fails. Of the 19 atoms over 5.2 Å away, it moves 2 by more than the 0.5 Å that is allowed. The largest such move is Ca's 0.91 Å, so the supercell may be too small for it, or the crystal unstable. That bears only on a much dearer site's figure.", "No site between the atoms was calculated. Each cell was relaxed again after the Ag had been pushed 0.3 Å off its place, so that no symmetry could hold it. That relaxation gained 0.07 eV for the lone Ag on N3, but a later run or check failed there, so the results above leave that out. A lower form may still have been missed. Zero-point motion and the entropy of vibrations are left out."]}, "run_times": {"this_property": ["Choice of a supercell: 2 s on 16 vCPUs (AMD EPYC).", "r²SCAN single point, 15 runs: from 13 s (9 atoms, 1,080 k-points) to 10 min (54 atoms, 180 k-points, spin-polarised) on 16 vCPUs (Intel Xeon), summing to 39 min.", "r²SCAN relaxation in a fixed cell, 18 runs (54 atoms, 24 k-points): from 36 s (5 steps) to 4.8 min (27 steps) on 16 vCPUs (Intel Xeon), summing to 40 min.", "Together these used 21 vCPU-hours.", "Its runs, timed or not, include those on the perfect crystal, but not any shared ones behind its elements' energies and its competing phases."]}}